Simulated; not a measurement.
{"formula": "PbBi2S4", "space_group": "Pnma", "property": "relaxed structure and ground state", "method": {"name": "OFR2", "program": "VASP 6.6.1", "in_general": "The crystal is relaxed with density functional theory in VASP, a plane-wave PAW code, using OFR2, a meta-GGA functional that takes the density's Laplacian in place of the orbitals' kinetic energy, with spin. DFT starts from a learned potential's guess (PET-MAD or PET-OMat) where that lies near the starting structure, and from the starting structure too where the guess goes far. A few collinear magnetic orders are tried wherever a moment survives, and the relaxation keeps the starting symmetry unless such an order lowers it. All this is at 0 K, for perfectly ordered crystals, without zero-point energy, spin–orbit coupling, a Hubbard U or long-range dispersion forces. VASP gives the energies, forces and stresses, and our own optimiser moves the atoms and the cell, with the stress corrected for the finite cutoff. In our tests 14 of 17 magnets with up to four atoms gave a result, for 4 to 38 core-hours each, and most larger ones hadn't after three hours on 16 CPUs. Its stress missed its energy's slope by enough to move the volumes of elemental H, Mn and Fe by 4 to 5%, and its forces on Zr were noisy by up to 0.08 eV/Å. Two elements that it doesn't take here converged in it to energies that seem too low by over 0.1 eV per atom, and a compound could do the same.", "caveats": ["Spin–orbit coupling, which is left out, may narrow or close this gap. In our tests on 266 insulators with bismuth, pooled over methods from PBE and r²SCAN to hybrids and G₀W₀, it took 0.45 eV off the gap in the median, and up to 1.7.", "In our tests this functional took one or more elements, which it isn't run on, to energies that seem too low by over 0.1 eV per atom. A compound could do the same."]}, "values": {"volume_Å3_per_atom": 24.61, "density_g_per_cm3": 7.26, "formation_energy_eV_per_atom": -0.475, "band_gap_eV": 1.13, "least_direct_gap_eV": 1.18, "magnetic_order": "none"}, "structure": {"cell": {"a": 11.703, "b": 4.061, "c": 14.498}, "sites": [["Pb", "4c", 0.246, 0.25, 0.1526], ["Bi", "4c", 0.0677, 0.25, 0.8918], ["Bi", "4c", 0.1012, 0.25, 0.4021], ["S", "4c", 0.0161, 0.25, 0.2139], ["S", "4c", 0.0551, 0.25, 0.5914], ["S", "4c", 0.2636, 0.25, 0.8001], ["S", "4c", 0.3366, 0.25, 0.5129]], "relaxed_in": "OFR2", "starting_structure": "a measured one from the Crystallography Open Database", "before_relaxation": {"space_group": "Pnma", "cell": {"a": 11.802, "b": 4.076, "c": 14.569}, "sites": [["Pb", "4c", 0.2467, 0.25, 0.1526], ["Bi", "4c", 0.0681, 0.25, 0.8906], ["Bi", "4c", 0.1019, 0.25, 0.4053], ["S", "4c", 0.0174, 0.25, 0.2117], ["S", "4c", 0.0532, 0.25, 0.5931], ["S", "4c", 0.2587, 0.25, 0.7972], ["S", "4c", 0.3356, 0.25, 0.5161]]}}, "measured": ["Measured at an unlisted temperature: a = 11.802 Å, b = 4.076 Å and c = 14.569 Å (Olsen et al., Physics and Chemistry of Minerals, 2007; COD 9010916). The relaxed volume is 1.7% smaller. In the measured cell, the relaxed fractional coordinates put every atom within 0.08 Å of its measured place."], "notes_on_the_results": {"notes": ["Relaxed PbBi₂S₄: space group Pnma, 28 atoms in the primitive cell, 24.61 Å³ per atom, 7.26 g/cm³", "Neighbours: Pb has 7 S at 2.83 to 3.21 Å [1 more S at 3.71 Å]. Bi1 has 6 S at 2.65 to 3.04 Å [BiS₆ octahedron, uneven bonds, angles 86 to 96°]. Bi2 has 7 S at 2.73 to 3.19 Å. S1 has 3 Bi (2 at 2.73 and 1 at 2.90 Å) and 1 Pb at 2.83 Å. S2 has 3 Bi (2 at 2.73 and 1 at 2.80 Å) and 2 Pb at 3.21 Å. S3 has 3 Bi (1 at 2.65 and 2 at 2.97 Å) and 2 Pb at 2.95 Å. S4 has 4 Bi (2 at 2.91, 1 at 3.04 and 1 at 3.19 Å) and 2 Pb at 3.03 Å. The shortest Pb–Bi distance is 3.99 Å.", "DFT ends in this structure both from the starting structure and from a learned potential's guess.", "Formation energy: −0.475 eV per atom, from fcc Pb (space group Fm-3m), rhombohedral Bi (space group R-3m) and orthorhombic S₈ (space group Fddd).", "Magnetism: no moments survive from a start with parallel spins.", "Band gap (OFR2): 1.13 eV, indirect, from a point near k = (0, 0.23, 0.5) to a point near k = (0.41, 0, 0). The least direct gap is 1.18 eV, at a point near k = (0.39, 0, 0). Spin–orbit coupling, which is left out, may narrow or close this gap. In our tests on 266 insulators with bismuth, pooled over methods from PBE and r²SCAN to hybrids and G₀W₀, it took 0.45 eV off the gap in the median, and up to 1.7. Here k is in the reciprocal axes of the conventional cell."]}, "run_times": {"this_calculation": ["The learned potential PET-MAD, first guess at the structure, which DFT may not use (28 atoms): 10 s on 4 vCPUs (AMD EPYC).", "VASP, OFR2 single point, 3 runs (28 atoms): from 7.2 min (8 k-points, spin-polarised, light settings) to 14 min (32 k-points) on 16 vCPUs (AMD EPYC), summing to 29 min.", "The learned potential PET-OMat, finite-difference Hessian to precondition DFT's relaxation, 2 runs (28 atoms): 13 to 15 s each on 4 vCPUs (AMD EPYC).", "VASP, OFR2 relaxation, 2 runs (28 atoms): 11 min (6 k-points, 4 steps) and 54 min (8 k-points, 14 steps) on 16 vCPUs (AMD EPYC).", "VASP, OFR2 single point with band energies (28 atoms, 12 k-points, bands at 102 k-points): 44 min on 16 vCPUs (AMD EPYC).", "Together these used 37 vCPU-hours."]}}